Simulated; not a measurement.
{"formula": "Ba2SmInSe5", "space_group": "Cmc2_1", "property": "an insulator's quasiparticle gap, as photoemission measures it", "method": {"name": "G₀W₀, starting from the crystal as relaxed in r²SCAN+rVV10", "program": "dft", "settings": {"start": "HSE06"}, "as_run": ["G₀W₀ from HSE06, by the DFT code, on the structure that r²SCAN+rVV10 relaxed in the DFT code, with the screening's full dependence on frequency and without spin–orbit coupling or phonons."], "by_quantity": ["band gap, least direct gap: G₀W₀ from HSE06"], "in_general": "One step of many-body perturbation theory corrects a starting functional's band edges for screened exchange and correlation. Excitons, phonons and spin–orbit coupling, which usually lower absorption edges, are left out. Started from r²SCAN it averaged 0.1 eV above 24 simple solids' measured gaps, and started from HSE06 0.3, scattering by 0.2. From r²SCAN, shallow filled d levels left gaps too narrow, by 1.4 eV in CuCl and 0.5 in ZnO, probably partly because our basis is incomplete. The DFT code calculates the quasiparticle levels. Our own scripts extrapolate them in plane waves and k-points, interpolate the corrections onto the crystal's denser bands, and for heavy atoms may estimate spin–orbit coupling from its effect in r²SCAN.", "caveats": ["Our PAW files hold the 4f electrons of Sm in the core, as those of a trivalent ion, so its 4f moments and levels are left out unless a method treats that shell by name."]}, "notes": ["G₀W₀ from HSE06, by the DFT code, on the structure that r²SCAN+rVV10 relaxed in the DFT code, with the screening's full dependence on frequency and without spin–orbit coupling or phonons.", "The 4f electrons of Sm are held in the core, so this is the gap between the other bands, and any 4f level inside it is missed. There is no harder PAW file with that core, so every run has the usual one for Sm. Spin–orbit coupling on In can narrow the gap by tenths of an eV or more where its p or d states form a band edge, above all a degenerate one, and any change that the coupling has been found to make in this crystal's gap by another method is a guide to how much."], "structure": {"cell": {"a": 4.302, "b": 18.905, "c": 13.325}, "sites": [["Ba", "4a", 0, 0.1164, 0], ["Ba", "4a", 0, 0.1312, 0.3675], ["Sm", "4a", 0, 0.211, 0.6646], ["In", "4a", 0, 0.4486, 0.2449], ["Se", "4a", 0, 0.0481, 0.6322], ["Se", "4a", 0, 0.2909, 0.021], ["Se", "4a", 0, 0.3143, 0.3158], ["Se", "4a", 0, 0.3588, 0.6813], ["Se", "4a", 0, 0.4948, 0.9166]], "relaxed_in": "r²SCAN+rVV10", "starting_structure": "a measured one from the Crystallography Open Database"}, "values": {"band_gap_by_G₀W₀_from_HSE06_in_eV": 2.6, "least_direct_gap_by_G₀W₀_from_HSE06_in_eV": 2.6, "excess_of_the_least_direct_gap_over_the_band_gap_by_G₀W₀_from_HSE06_in_eV": 0}, "notes_on_the_results": {"notes": ["Band gap by G₀W₀: 2.60 eV, direct, at Γ.", "In HSE06, G₀W₀'s two edge states lie 1.97 eV apart. With bare exact exchange in place of HSE06's exchange and correlation they would lie 7.5 eV apart, so screening takes back 4.9 eV. The quasiparticles' weights Z are 0.79 at the top and 0.81 at the bottom.", "Convergence: 10 k-points, with the screening and the empty bands cut off at 100 eV, give an unconverged 2.48 eV. Extrapolating the mesh, from 5 and 10 points, changes that by +0.03 eV. Extrapolating the basis, by runs with harder PAW files and cutoffs of up to 260 eV on a coarser mesh, from r²SCAN, and by a remainder that is fitted to higher cutoffs in small cells, changes it by +0.09 eV. The numerical error is about ±0.06 eV, mostly from the basis."], "on_the_method": {"caveats": ["The numerical error is about ±0.06 eV, mostly from the basis."], "uncertainty_of_the_calculation": {"band gap": "0.06 eV"}}}, "run_times": {"this_calculation": ["G₀W₀@HSE06 quasiparticle energies with their ground state, 2 runs (18 atoms, 1,354 bands, 100 eV screening cutoff): 2.5 min (5 k-points) and 3.3 min (10 k-points) on 16 vCPUs.", "G₀W₀@r²SCAN quasiparticle energies with their ground state, 2 runs (18 atoms, 3 k-points): 2.1 min (1,354 bands, 100 eV screening cutoff) and 3.3 min (1,456 bands, 105 eV screening cutoff) on 4 vCPUs (Intel Xeon).", "G₀W₀@r²SCAN quasiparticle energies with their ground state (18 atoms, 3 k-points, 2,740 bands, 165 eV screening cutoff): 2.1 min on 16 vCPUs (AMD EPYC).", "G₀W₀@r²SCAN quasiparticle energies with their ground state (18 atoms, 3 k-points, 5,290 bands, 260 eV screening cutoff): 4.1 min on 60 vCPUs (AMD EPYC).", "r²SCAN+rVV10 single point with band energies (18 atoms, 20 k-points, bands at 3 k-points): 18 s on 4 vCPUs (AMD EPYC).", "Together these used 6.6 vCPU-hours."]}}